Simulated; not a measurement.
{"formula": "Li3Ni(PO4)2", "space_group": "C2/m", "property": "electric field gradients and quadrupole couplings", "method": {"name": "r²SCAN+U (U = 2.4 eV on Ni)", "program": "our DFT code", "known_error": "In our tests on 74 crystals, none a known magnet or with a U, 83 quadrupole couplings lay typically 10% from the measured ones, but small ones can be far off, and in four salts with nearly degenerate d orbitals Fe's Mössbauer splittings were mostly 1.6 to 3 times too large."}, "notes": ["The gradients are for atoms at rest. Vzz is the tensor's principal value of largest size. A coupling is the size of eQVzz/h, for the isotope's tabulated quadrupole moment Q (Stone, IAEA, INDC(NDS)-0833, 2021). A site's number counts its element's sites in the structure's order.", "The gradient at Ni is less sure than the known error says. In our repeats of gradients over 0.3 × 10²¹ V/m² that passed our other checks, our DFT code's and VASP's sizes differed by over a quarter at 17 of 48 sites of Ni and 12 of 44 of Ir, against 4% of all others.", "The gradients are those of the magnetic state, whose order, uneven filling of the orbitals or slight distortion can give a site a gradient or an asymmetry that the structure's symmetry forbids. Where it makes a site's atoms differ, the largest is given. An NQR line leaves out the hyperfine field of that order, which would split it.", "The remaining notes are on the crystal's structure and ground state.", "r²SCAN+U can choose the wrong magnetic order, or give one to a crystal that really has none."], "caution": "Some of these results are doubtful; see the notes after them.", "structure": {"cell": {"a": 8.039, "b": 5.364, "c": 6.163, "beta": 90.02}, "sites": [["Li", "2a", 0, 0, 0], ["Li", "4i", 0.3236, 0, 0.765], ["Ni", "2c", 0, 0, 0.5], ["P", "4i", 0.3531, 0, 0.2623], ["O", "4i", 0.2425, 0, 0.4658], ["O", "4i", 0.2489, 0, 0.0578], ["O", "8j", 0.0305, 0.2683, 0.7348]], "relaxed_in": "r²SCAN+U (U = 2.4 eV on Ni)", "starting_structure": "a calculated one from the Alexandria database"}, "values": {"sites": {"Li1": {"Vzz_1e21_V_per_m2": -0.12, "asymmetry": 0.26, "Vzz_axis": "towards a neighbouring O", "isotope": "7Li", "quadrupole_coupling_size_MHz": 0.116, "highest_NQR_line_MHz": 0.059}, "Li2": {"Vzz_1e21_V_per_m2": -0.23, "asymmetry": 0.03, "Vzz_axis": "at 12° to its shortest bond (to O)", "isotope": "7Li", "quadrupole_coupling_size_MHz": 0.226, "highest_NQR_line_MHz": 0.113}, "Ni": {"Vzz_1e21_V_per_m2": -0.98, "asymmetry": 0.96, "isotope": "61Ni", "quadrupole_coupling_size_MHz": 3.84, "highest_NQR_line_MHz": 2.19}, "P": {"Vzz_1e21_V_per_m2": -1.53, "asymmetry": 0.1}, "O1": {"Vzz_1e21_V_per_m2": 9.43, "asymmetry": 0.67, "isotope": "17O", "quadrupole_coupling_size_MHz": 5.84, "highest_NQR_line_MHz": 1.63}, "O2": {"Vzz_1e21_V_per_m2": 6.84, "asymmetry": 0.22, "isotope": "17O", "quadrupole_coupling_size_MHz": 4.23, "highest_NQR_line_MHz": 1.26}, "O3": {"Vzz_1e21_V_per_m2": 8.55, "asymmetry": 0.67, "isotope": "17O", "quadrupole_coupling_size_MHz": 5.29, "highest_NQR_line_MHz": 1.48}}}, "ground_state": {"method": "r²SCAN+U", "program": "our DFT code", "energy_above_hull_meV_per_atom": 75, "magnetic_order": "ferromagnetic"}, "notes_on_the_results": {"notes": ["At Ni, P, O1, O2 and O3, a coarser mesh of k-points may change the gradient by up to a quarter, or by 0.04 × 10²¹ V/m² where it is small.", "Where the asymmetry is near 1, Vzz's sign and axis say little.", "The remaining notes are on the crystal's structure and ground state.", "The electrons with a U may settle in several states, and this is the lowest that a search found in this cell.", "The ground state's Fermi level lies about 0.5 eV below a gap of about 3.1 eV, with 1 hole between them for every 14 atoms.", "The crystal comes out as a metal with its U, which suits insulators: a U favours moments, and an order of charges or orbitals that would open a gap can be missed."]}, "run_times": {"this_property": ["Our DFT code, r²SCAN+U single point with electric field gradients, 2 runs (14 atoms, spin-polarised): 61 s (648 k-points) and 1.8 min (1,344 k-points) on 16 vCPUs (Intel Xeon)."]}}